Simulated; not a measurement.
{"formula": "NpMn2Ge2", "space_group": "I4/mmm", "property": "electric field gradients and quadrupole couplings", "method": {"name": "r²SCAN", "program": "dft", "known_error": "In our tests on 74 crystals, none a known magnet or with a U, 83 quadrupole couplings lay typically 10% from the measured ones, but small ones can be far off, and in four salts with nearly degenerate d orbitals Fe's Mössbauer splittings were mostly 1.6 to 3 times too large."}, "notes": ["The gradients are for atoms at rest. Vzz is the tensor's principal value of largest size. A coupling is the size of eQVzz/h, for the isotope's tabulated quadrupole moment Q (Stone, IAEA, INDC(NDS)-0833, 2021).", "Spin–orbit coupling is left out, which can move the gradients at and beside Np. In our tests it moved some heavy elements' by next to nothing, and Bi's in Bi₂Se₃ by over half.", "The gradients are those of the magnetic state, whose order, uneven filling of the orbitals or slight distortion can give a site a gradient or an asymmetry that the structure's symmetry forbids. Where it makes a site's atoms differ, the largest is given. An NQR line leaves out the hyperfine field of that order, which would split it.", "The remaining notes are on the crystal's structure and ground state.", "A partly filled 5f shell has several states in r²SCAN, and a calculation can end in one that is up to 0.1 eV per atom above the lowest, with another gap and another ranking of the magnetic orders. In our tests, r²SCAN's volumes for metals with moments on uranium, plutonium or americium ran from 6% too small to 15% too large.", "The ground state's moments on neptunium are the spins alone, without the orbital moments that spin–orbit coupling brings. The real moments on neptunium, and their order, may be quite different, and in many such metals they vanish.", "DFT can miss strong correlation in the 5f bands of neptunium, so the real states at the Fermi level may be quite different.", "r²SCAN can give a metal moments that are too large, or that the real one lacks, and can choose the wrong order.", "r²SCAN's large moments on Mn made several metals' volumes over 5% too large in our tests."], "caution": "Some of these results are doubtful; see the notes after them.", "structure": {"cell": {"a": 4.13, "c": 10.828}, "sites": [["Np", "2a", 0, 0, 0], ["Mn", "4d", 0, 0.5, 0.25], ["Ge", "4e", 0, 0, 0.3854]], "relaxed_in": "r²SCAN", "starting_structure": "a calculated one from the Materials Project"}, "values": {"sites": {"Np": {"Vzz_1e21_V_per_m2": null}, "Mn": {"Vzz_1e21_V_per_m2": -1.53, "asymmetry": 0.36, "Vzz_axis": "at 26° to its shortest bond (to Ge)", "isotope": "55Mn", "quadrupole_coupling_size_MHz": 12.2, "highest_NQR_line_MHz": 3.59}, "Ge": {"Vzz_1e21_V_per_m2": 7.89, "asymmetry": 0.11, "isotope": "73Ge", "quadrupole_coupling_size_MHz": 37.4, "highest_NQR_line_MHz": 6.22}}}, "ground_state": {"method": "r²SCAN", "program": "dft", "energy_above_hull_meV_per_atom": 0, "magnetic_order": "antiferromagnetic"}, "notes_on_the_results": {"notes": ["In 10²¹ V/m², Vzz comes out as +7.6 (asymmetry 0.22) at Np. That isn't given as a value, since the f shell may be partly filled, and this calculation can't be relied on for which of its orbitals are filled.", "By Löwdin's projections, Mn's d orbitals hold 5.60 electrons, and dxy + dx²−y² − (dxz + dyz)/2 − dz² is −0.06, with z along the axis of Vzz. These counts move charge from anions to cations, so they compare only between sites with like neighbours, and to about 0.03 electron. A positive imbalance makes Vzz more positive, but uneven p orbitals, which aren't counted, often outweigh it.", "At Ge, a coarser mesh of k-points may change the gradient by up to a quarter, or by 0.04 × 10²¹ V/m² where it is small.", "The remaining notes are on the crystal's structure and ground state.", "In its magnetic order, a distortion strains the crystal by up to 1.6% and shifts atoms by up to 0.04 Å, which is averaged out in the structure that is given."]}, "run_times": {"this_property": ["r²SCAN single point with electric field gradients, 2 runs (10 atoms, spin-polarised): 80 s (1,152 k-points) and 2.4 min (2,160 k-points) on 16 vCPUs (AMD EPYC).", "r²SCAN single point (10 atoms, 480 k-points, spin-polarised): 59 s on 16 vCPUs (AMD EPYC).", "Together these used 75 vCPU-minutes."]}}